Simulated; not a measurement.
{"formula": "Na2AgSbCl8", "space_group": "P2/m", "property": "effective masses", "method": {"name": "r²SCAN+rVV10 without spin–orbit coupling or phonons, as the bare bands' conductivity masses, averaged over each edge's carriers at 300 K", "program": "The DFT code and BoltzTraP2 26.3.1", "known_error": "Our tests don't cover masses that fail their checks, or that are from a gap under 0.1 eV."}, "notes": ["Values are capped at 50 mₑ. A heavier mass is only rough, and the interpolation's noise can make it far too light.", "The remaining notes are on the crystal's structure and ground state.", "r²SCAN+rVV10 puts Cu's and Ag's filled d levels too high, so such a compound's gap is typically 1 to 2 eV too narrow, and can close."], "caution": "Some of these results are doubtful; see the notes after them.", "structure": {"cell": {"a": 5.917, "b": 8.562, "c": 6.244, "beta": 94.07}, "sites": [["Na", "2i", 0, 0.2322, 0], ["Ag", "1g", 0.5, 0, 0.5], ["Sb", "1h", 0.5, 0.5, 0.5], ["Cl", "2m", 0.2221, 0, 0.1998], ["Cl", "2n", 0.2545, 0.5, 0.172], ["Cl", "4o", 0.2757, 0.2989, 0.6441]], "relaxed_in": "r²SCAN+rVV10", "starting_structure": "a calculated one from the Alexandria database"}, "values": {"electron_mass_mₑ": null, "hole_mass_mₑ": null}, "ground_state": {"method": "r²SCAN+rVV10", "program": "dft", "energy_above_hull_meV_per_atom": 81, "magnetic_order": "none"}, "notes_on_the_results": {"notes": ["Carrier masses, by BoltzTraP2 on the DFT code's bands in r²SCAN+rVV10 without spin–orbit coupling, whose gap is 0.10 eV. They are averaged over the carriers in all of a band edge's valleys at 300 K, with one relaxation time. Below, k is in the reciprocal axes of the conventional cell. The figures in these notes are only a guide, and aren't given as values.", "Electrons, whose edge lies at Γ: 0.79 mₑ at 3° from [101], 3.55 along [10−1] and 12.0 along b, with a harmonic mean of 1.85. Their density-of-states mass, with all bands and valleys, is 2.21 mₑ. At the edge's own wavevector, the next band lies 3.98 eV higher. Among the states within 0.1 eV of the edge, that vertical distance falls to about 3.82 eV.", "Holes, whose edge lies at the zone-boundary point k = (0.5, 0.5, 0): 0.88 mₑ along [101], 1.16 along b and 140 at 3° from [10−1], with a harmonic mean of 1.50. Their density-of-states mass, with all bands and valleys, is 3.29 mₑ. At the edge's own wavevector, the next band lies 1.01 eV lower. Among the states within 0.1 eV of the edge, that vertical distance falls to about 0.74 eV.", "With a gap under 0.1 eV the masses are unsure, since a slight error in the levels could close it, or change a light mass greatly."]}, "run_times": {"this_property": ["r²SCAN+rVV10 single point with band energies, 5 runs (12 atoms, 72 k-points): from 12 s (bands at 58 k-points) to 40 s (bands at 259 k-points) on 16 vCPUs (Intel Xeon), summing to 2.3 min.", "BoltzTraP2, band interpolation and Boltzmann transport (12 atoms, 2 bands, 571 irreducible k-points): 4 s on 4 vCPUs (Intel Xeon).", "Together these used 37 vCPU-minutes."]}}